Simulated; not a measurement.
{"formula": "BaZn2SnBi", "space_group": "P4/nmm", "property": "Bader charges", "method": {"name": "r²SCAN+rVV10, with Bader's analysis of the density", "program": "our DFT code", "known_error": "In our tests on over 100 crystals, our DFT code's and VASP's mean charges of an element differed by 0.01 e in the median, and by about 0.3 e at most, in perchlorates, where our DFT code's match a calculation with all the electrons."}, "notes": ["Sites are numbered by element in the order of the structure's list, and are given only where an element's atoms differ by 0.05 e or more.", "A Bader charge is not an oxidation state: in a salt it's usually smaller, and in an alloy it also counts how the atoms share the space.", "Our own script averages the atoms' charges, and gives any maximum of the density on a bond between two like atoms of a non-metal or metalloid to those atoms.", "Electrons between the atoms, as in an electride, count as an atom's unless the density has a maximum there.", "The values leave out spin–orbit coupling."], "structure": {"origin_choice": 2, "cell": {"a": 4.925, "c": 10.951}, "sites": [["Ba", "2c", 0.25, 0.25, 0.2342], ["Zn", "2a", 0.75, 0.25, 0], ["Zn", "2c", 0.25, 0.25, 0.6395], ["Sn", "2c", 0.25, 0.25, 0.8779], ["Bi", "2b", 0.75, 0.25, 0.5]], "relaxed_in": "r²SCAN+rVV10", "starting_structure": "a calculated one, made by putting other elements into a structure from the Materials Project or the Crystallography Open Database and relaxing it with the learned potential PET-OMat"}, "values": {"mean_charges_e": {"Ba": 1.27, "Zn": -0.05, "Sn": -0.67, "Bi": -0.51}, "charges_of_unlike_sites_e": {"Zn1": -0.08, "Zn2": -0.01}, "mean_basin_volumes_Å3": {"Ba": 28.1, "Zn": 19.6, "Sn": 31.8, "Bi": 33.6}}, "ground_state": {"method": "r²SCAN+rVV10", "program": "our DFT code", "energy_above_hull_meV_per_atom": 25, "magnetic_order": "none"}, "run_times": {"this_property": ["Our DFT code, r²SCAN+rVV10 single point with Bader charges (10 atoms, 384 k-points): 33 s on 4 vCPUs (AMD EPYC)."]}}